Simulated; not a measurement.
{"formula": "Cu3N", "space_group": "Pm-3m", "property": "the gap's shift by zero-point motion and by warming, and its slope", "method": {"name": "the gap with temperature, starting from the crystal as relaxed in r²SCAN", "program": "VASP 6.6.1; our DFT code; the learned potential PET-OMAD; the learned potential PET-MAD", "settings": {"functional": "r2SCAN"}, "run_in": "r²SCAN", "by_quantity": ["band gap: r²SCAN's gap plus its shift to 300 K, by r²SCAN's harmonic phonons, and in part a learned potential's expansion of a structure that it relaxed and DFT didn't", "slope of the gap with temperature, zero-point shift of the gap: r²SCAN's harmonic phonons, and in part a learned potential's expansion of a structure that it relaxed and DFT didn't"], "in_general": "Second-order perturbation theory (Allen, Heine and Cardona, non-adiabatic) shifts the ground state's band edges by PBEsol's or r²SCAN's harmonic phonons, corrected for long polar waves. Thermal expansion comes from a learned potential, which relaxes the crystal itself, and its effect from the ground state's method. Anharmonicity, spin–orbit coupling and excitons are omitted. PBE's zero-point shifts mostly lie within 25% of measured ones (Miglio and others, 2020), and slopes are usually too gentle. A run that names no functional takes r²SCAN where the tool allows that for the crystal, and otherwise PBEsol. In our tests on 15 crystals, r²SCAN's zero-point shifts were 40% over measured ones at the median. PBEsol's shifts are ABINIT's or Quantum ESPRESSO 7.5's, with our own pseudopotentials. r²SCAN's are VASP's, from displaced supercells. Our scripts join the sums and work out α, the expansion, supercells' force constants and, outside ABINIT, the longest waves."}, "values": {"zero-point_shift_of_the_gap_with_r²SCAN's_phonons_in_meV": 27, "shift_of_the_gap_at_300_K_from_the_static_crystal's_with_r²SCAN's_phonons_in_meV": 47, "change_of_the_gap_with_temperature_near_300_K_with_r²SCAN's_phonons_in_meV/K": 0.105, "change_of_the_gap_with_temperature_near_300_K_at_a_fixed_lattice_with_r²SCAN's_phonons_in_meV/K": 0.084, "zero-point_shift_of_the_gap_at_a_fixed_lattice_with_r²SCAN's_phonons_in_meV": 4, "shift_of_the_gap_at_300_K_at_a_fixed_lattice_with_r²SCAN's_phonons_in_meV": 24, "band_gap_at_300_K_with_r²SCAN's_phonons_in_eV": 0.28, "Fröhlich_coupling_α_of_the_more_strongly_coupled_carrier_with_r²SCAN's_phonons": 0.0}, "structure": {"cell": {"a": 3.788}, "sites": [["Cu", "3c", 0, 0.5, 0.5], ["N", "1b", 0.5, 0.5, 0.5]], "relaxed_in": "r²SCAN", "starting_structure": "a measured one from the Crystallography Open Database"}, "notes_on_the_results": {"notes": ["The gap with temperature, by the non-adiabatic theory of Allen, Heine and Cardona in VASP, with r²SCAN's electrons and harmonic phonons in the ground state's own cell. Between the ground state's band edges this calculation has a gap of 0.25 eV.", "At a fixed lattice, zero-point motion moves the valence edge (at R) by −11 meV and the conduction edge (at M) by −8, and so the gap by +4. At 300 K these are −57, −33 and +24 meV.", "For comparison, the long-range field of polar phonons alone would bind a hole by 2 meV (α = 0.02, with ⟨√m⟩² = 0.54 electron masses), and an electron by 1 meV (α = 0.014, with ⟨√m⟩² = 0.27 electron masses). That is Fröhlich's αħω, with ε∞ = 12.5, ε₀ = 12.9 and a mean polar phonon of 84 meV. The Born charges and ε∞ are by perturbation theory in our DFT code, with r²SCAN.", "The phonons' mean energy is 33 meV. The atoms' root mean square displacements along one axis at 0 and 300 K are, in pm: N 5.1 and 8.1; Cu 4.8 and 10.7.", "The thermal expansion is by the quasi-harmonic approximation to first order, in the learned potential PET-OMAD, on a structure that the potential relaxed and DFT didn't. Put on the ground state's own cell, it changes the volume by +0.67% at 0 K and +0.66% at 300 K. In r²SCAN that moves the gap by +23 and +23 meV, with a slope of +0.022 meV/K near 300 K. A second learned potential, PET-MAD, gives its own expansion, likewise of a structure that it relaxed, by which the gap in r²SCAN moves by +23 and +22 meV, with a slope of +0.019 meV/K. Such potentials' expansions are typically 10 to 20% off measurement.", "In all, the gap lies +27 meV from the static crystal's at 0 K, and +47 meV at 300 K. Near 300 K it changes by +0.105 meV/K: +0.084 by vibrations and +0.022 by expansion. With r²SCAN's static gap of 0.23 eV, that leaves 0.28 eV at 300 K.", "The phonons were calculated in one supercell, of 64 atoms and with one wave vector for its electrons, and interpolated to a mesh of 24×24×24, with a correction for longer polar waves. Halving that mesh moves the shifts at 0 and 300 K by 1 and 1 meV, and the slope by 0.00 meV/K. The gap is narrower than any on which the supercell's one wave vector has been tested, so that may screen the vibrations wrongly."], "on_the_method": {"caveats": ["A second learned potential, PET-MAD, gives its own expansion, likewise of a structure that it relaxed, by which the gap in r²SCAN moves by +23 and +22 meV, with a slope of +0.019 meV/K. Such potentials' expansions are typically 10 to 20% off measurement."]}}, "run_times": {"this_calculation": ["Our DFT code, r²SCAN single point, 8 runs (4 atoms): from 3 s (500 k-points) to 4 s (686 k-points) on 4 vCPUs (AMD EPYC), summing to 27 s.", "Our DFT code, r²SCAN DFPT permittivity and Born charges with their ground state (4 atoms, 500 k-points, 5,324-point k-mesh for the density and further k-points of its own for the field's response): 42 s on 4 vCPUs (AMD EPYC).", "The learned potential PET-OMAD, relaxation, and quasi-harmonic phonons in supercells (4-atom unit cell): 22 s on 4 vCPUs (Intel Xeon).", "Our DFT code, r²SCAN single point with band energies, 7 runs (4 atoms, 500 k-points, bands at 87 k-points): 4 to 6 s each on 4 vCPUs (AMD EPYC), summing to 35 s.", "The learned potential PET-MAD, relaxation, and quasi-harmonic phonons in supercells (4-atom unit cell): 27 s on 4 vCPUs (Intel Xeon)."]}}